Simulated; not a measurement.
{"formula": "Re2C", "space_group": "P6_3/mmc", "property": "the elastic constants, and the bulk, shear and Young's moduli", "method": {"name": "small strains, starting from the crystal as relaxed in BLYP", "program": "our DFT code", "run_in": "BLYP", "as_run": ["Our DFT code strained the relaxed crystal, in BLYP."], "in_general": "The cell is strained slightly along each independent direction, its atoms are relaxed, and the elastic constants are read from the stresses, in the ground state's own method and magnetic order. The moduli are Hill's means for a dense polycrystal at 0 K. They say how a perfect crystal gives at first, and nothing of when it yields or breaks. Our DFT code, VASP or ABINIT gives the forces and stresses, and our own scripts fit the constants to them. Outside our DFT code they also relax the atoms, and they correct VASP's stress for its cutoff."}, "notes": ["Our DFT code strained the relaxed crystal, in BLYP."], "structure": {"cell": {"a": 2.9, "c": 9.99}, "sites": [["Re", "4f", "1/3", "2/3", 0.6084], ["C", "2c", "1/3", "2/3", 0.25]], "relaxed_in": "BLYP", "starting_structure": "a calculated one from the Materials Project"}, "values": {"bulk_modulus_in_GPa": 357, "shear_modulus_in_GPa": 232, "Young's_modulus_in_GPa": 572}, "notes_on_the_results": {"notes": ["Elastic constants in GPa (atoms relaxed under strains of about 2%, x along a and y in the plane of a and b): C₁₁ = 640, C₁₂ = 195, C₁₃ = 181, C₃₃ = 840, C₄₄ = 213.", "A polycrystal, by Hill's mean: bulk modulus 357 GPa, shear modulus 232 GPa, Young's modulus 572 GPa, Poisson's ratio 0.23."]}, "run_times": {"this_calculation": ["Our DFT code, BLYP relaxation in a fixed cell for the elastic constants, 4 runs (6 atoms, 3,703 k-points): from 11 s (3 steps) to 36 s (4 steps) on 16 vCPUs, summing to 1.7 min."]}}